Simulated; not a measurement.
{"material": "amorphous SiO₂/largely crystalline HfO₂ with an oxide layer of 75% Nd and 25% Sr", "family": "dipole layers between amorphous silica and largely crystalline hafnia", "design": {"dopant": "Nd", "codopant": "Sr", "share": 25}, "added_cations_1e14_per_cm2": {"Nd": 5.44, "Sr": 1.81}, "method": "Learned potentials made this structure. NEP89 quenched the two films, and PET-MAD relaxed them, and then, with every mass set to 25 u, melted the middle of the stack at 5000 K, held it at 3200 K for 4.5 ps, cooled it to 1400 K in 9 ps and then to 100 K, and relaxed it. r²SCAN in our DFT code at 500 eV (PAW, Γ point, dipole correction) then relaxed it for up to 12 steps, towards 0.12 eV/Å. Atoms tagged 0 stayed where the potentials put them, and those tagged 2 moved as one body. The undoped stacks' and crystalline oxides' values were calculated beforehand in our DFT code, with the same PAW files. A threshold shift is the vacuum step of a blank, which is the same stack with a layer of HfO₂, less this stack's. The learned potential is poor for open 4f shells, so it melted La in place of Nd, and only the DFT relaxation tells the two apart. There Nd is trivalent, with its 4f electrons held in the core, so their levels are left out of the gap.", "check_against_measurements": "This method missed its check: for six elements, differences between mean shifts were 0.32 V off, where 0.25 was allowed and predicting no change gives 0.44. That supports a large change's direction, and not its size. The other quantities are unchecked. No measured shift was compared for Nd. Measured with Sr alone, in other stacks: the most negative of five caps of unknown dose (Kirsch et al., Applied Physics Letters, 2008), whose shifts were 0.25 to 0.6 V in size (Sivasubramani et al., VLSI Symposium 2007).", "limits": "There is no silicon channel, gate metal or fixed charge, and the layer was put at the interface by hand. The potentials have no explicit long-range electrostatics. PET-MAD's energies favour large dipoles more than r²SCAN's do, so it probably exaggerates differences between layers. The slab's free faces can set its gap. The melt's height is fixed by an assumed volume for each oxide, which the added thickness mostly repeats.", "note": "This is one small glass. Its step scatters from glass to glass by 0.6 to 1.2 V, depending on the layer, so only the mean of many is a prediction. A state's shares are as our DFT code divides it among the atoms, and another division would give other shares.", "caution": "Some of these results are doubtful; see the notes after them.", "zero_of_the_shifts": "The blank only adds HfO₂ to HfO₂, which should shift nothing, yet its vacuum step lies 0.26 ± 0.05 V from that of the stack with no layer, for an unknown cause. So the zero of these shifts is unsure by about that much, and those from the blank were mostly more negative than the measured ones.", "threshold_shift_of_all_cells_V": {"mean": -0.916, "standard_error": 0.079, "cells": 127, "mean_from_the_stack_with_no_layer": -0.652}, "r2SCAN": {"vacuum_step_hafnia_less_silica_eV": -1.01, "slab_gap_eV": 3.891, "highest_filled_state_shares": {"Si": 0.0, "O": 0.94, "Hf": 0.01, "Nd": 0.04, "Sr": 0.01}, "lowest_empty_state_shares": {"Si": 0.0, "O": 0.4, "Hf": 0.6, "Nd": 0.0, "Sr": 0.0}, "threshold_shift_V": -0.47, "largest_force_left_eV_per_angstrom": 0.057, "dopants": {"Nd": {"effective_coordination_number": 5.23, "oxygen_bond_angstrom": 2.365, "share_of_its_oxygens_on_Si": 0.27, "share_of_its_oxygens_on_Hf": 0.59}, "Sr": {"effective_coordination_number": 5.24, "oxygen_bond_angstrom": 2.512, "share_of_its_oxygens_on_Si": 0.27, "share_of_its_oxygens_on_Hf": 0.64}}, "Si_O_Si_bridges": 45, "oxygens_on_one_Si": 6, "O_O_bonds": 0}, "structure_from_the_learned_potentials": {"cell_angstrom": [10.5, 10.5, 29.0], "elements": "Si O Si O O O O O O Si O O Si O O O Si O O O Si O O O Si O O O O O Si O Si Si Si Si Si Si O O O O O Si Si O O O Si O O Si O Si Si O O Si O Si O O O O Si O O O O O Si O O Hf O O O O O O O O Hf Hf O Hf O O Hf O O O O O O O O O Hf Hf Hf Hf Hf Hf Hf O Hf O O O O O Hf Hf Hf Hf O O O Hf O O O Hf O O O Hf O O O O O Hf Hf O O O O Hf O Hf O O O O O Nd Nd Nd O O Sr Nd O Sr O Nd O O Nd O O", "tags": "0010100110000100011111110000010100001110001101101101011001100100011011102112212211121121212121122212121112211112112122112222112222121221121212211111111111111111111", "positions_angstrom": [[4.132, 8.754, 5.704], [2.688, 8.373, 5.002], [0.251, 8.556, 12.536], [7.721, 10.191, 6.065], [9.343, 8.018, 11.856], [3.812, 10.216, 6.312], [1.936, 1.716, 5.822], [4.182, 2.553, 10.044], [3.814, 10.483, 14.139], [5.612, 3.394, 6.416], [0.353, 2.418, 7.912], [10.269, 0.332, 6.418], [8.254, 7.881, 8.239], [9.902, 3.446, 9.855], [8.756, 3.938, 7.674], [3.432, 5.638, 8.122], [9.342, 2.672, 8.505], [1.841, 1.877, 10.709], [1.225, 4.278, 11.505], [6.692, 2.111, 10.212], [2.988, 9.03, 10.904], [5.863, 4.595, 10.349], [8.197, 1.053, 12.097], [1.316, 5.852, 9.411], [0.407, 1.832, 6.374], [3.043, 1.366, 8.092], [9.001, 9.326, 8.222], [4.945, 4.82, 5.992], [0.233, 7.231, 5.323], [1.478, 8.856, 11.459], [9.237, 6.753, 5.762], [3.215, 7.793, 9.852], [8.638, 3.799, 6.047], [2.546, 6.866, 8.747], [3.883, 5.871, 6.567], [1.753, 7.31, 5.849], [0.334, 4.81, 10.232], [6.812, 1.836, 11.828], [3.295, 10.396, 10.113], [9.83, 2.774, 5.546], [2.514, 5.866, 5.672], [5.71, 3.415, 8.02], [0.022, 2.144, 12.64], [1.427, 2.724, 12.048], [7.04, 8.724, 5.846], [4.079, 4.156, 15.117], [9.039, 1.262, 14.594], [8.46, 1.379, 8.028], [5.604, 3.176, 9.6], [10.274, 10.034, 13.033], [4.424, 7.41, 6.592], [8.58, 6.824, 11.101], [5.634, 8.903, 5.042], [6.268, 4.849, 11.906], [9.492, 0.952, 13.097], [9.16, 6.843, 7.385], [8.917, 5.226, 5.334], [3.054, 1.436, 9.714], [7.918, 7.383, 9.727], [3.354, 1.25, 6.523], [6.888, 8.104, 7.367], [9.656, 5.721, 10.78], [7.098, 3.296, 5.75], [4.581, 2.198, 6.012], [8.854, 0.055, 7.178], [2.377, 2.916, 13.327], [5.58, 0.905, 12.381], [1.863, 7.658, 7.469], [7.436, 6.056, 12.009], [4.156, 8.985, 12.028], [4.929, 10.023, 13.059], [8.114, 7.74, 5.099], [9.155, 1.552, 23.944], [6.674, 1.708, 18.442], [5.867, 6.432, 18.873], [6.346, 1.549, 23.994], [9.156, 5.054, 23.941], [8.028, 8.539, 20.357], [1.416, 3.3, 22.182], [3.911, 8.55, 23.945], [8.375, 7.021, 18.253], [7.769, 10.3, 18.325], [1.492, 8.579, 18.582], [10.45, 10.298, 23.57], [8.094, 5.058, 20.195], [4.009, 3.256, 19.795], [3.906, 1.556, 23.94], [5.119, 5.479, 12.803], [7.783, 1.551, 22.471], [2.726, 1.563, 20.249], [3.947, 6.799, 21.985], [1.884, 1.532, 16.43], [9.161, 8.552, 23.944], [4.066, 6.916, 15.144], [2.779, 8.568, 20.367], [3.903, 5.054, 23.945], [6.345, 5.05, 23.995], [3.94, 3.307, 21.985], [7.531, 5.084, 18.013], [5.2, 6.8, 23.571], [6.849, 8.341, 18.545], [2.534, 5.052, 22.469], [9.406, 3.141, 19.855], [9.568, 6.729, 19.904], [4.209, 6.988, 19.889], [6.666, 3.301, 22.181], [10.452, 6.801, 23.566], [5.224, 1.414, 19.793], [0.79, 7.506, 13.621], [7.983, 1.54, 20.322], [0.034, 1.48, 20.103], [9.192, 3.299, 21.987], [0.881, 4.78, 17.93], [1.473, 1.419, 18.414], [7.782, 5.051, 22.47], [4.016, 10.329, 19.945], [9.195, 10.299, 21.987], [1.096, 5.051, 23.992], [5.564, 3.682, 18.572], [9.322, 10.28, 19.836], [1.095, 1.55, 23.998], [6.352, 8.552, 23.996], [6.669, 10.3, 22.179], [5.195, 3.301, 23.568], [5.795, 1.279, 16.736], [8.371, 7.947, 15.165], [6.671, 6.802, 22.184], [5.203, 10.299, 23.569], [1.419, 10.301, 22.182], [3.945, 10.297, 21.988], [0.03, 8.55, 20.092], [9.195, 6.802, 21.984], [5.316, 8.823, 19.793], [2.538, 8.552, 22.471], [2.532, 1.551, 22.471], [3.374, 5.136, 20.259], [0.119, 4.846, 19.913], [1.422, 6.802, 22.177], [3.236, 7.259, 18.177], [10.446, 3.299, 23.571], [0.123, 2.893, 18.027], [7.787, 8.551, 22.472], [1.102, 8.549, 23.994], [5.93, 8.56, 16.81], [1.471, 8.562, 16.554], [0.549, 6.782, 18.368], [6.061, 9.21, 13.839], [10.301, 7.136, 15.848], [3.66, 8.952, 16.061], [4.28, 5.335, 16.983], [9.475, 5.014, 17.078], [6.55, 5.412, 16.349], [7.494, 10.2, 15.634], [3.823, 1.995, 15.342], [1.52, 5.114, 16.039], [0.1, 2.847, 15.451], [2.684, 3.457, 18.297], [2.925, 5.438, 13.696], [6.76, 3.36, 12.471], [8.088, 3.104, 18.23], [6.476, 6.962, 14.514], [2.938, 10.23, 18.278], [0.245, 10.273, 18.285]]}, "structure_after_r2SCAN": {"cell_angstrom": [10.5, 10.5, 29.0], "elements": "Si O Si O O O O O O Si O O Si O O O Si O O O Si O O O Si O O O O O Si O Si Si Si Si Si Si O O O O O Si Si O O O Si O O Si O Si Si O O Si O Si O O O O Si O O O O O Si O O Hf O O O O O O O O Hf Hf O Hf O O Hf O O O O O O O O O Hf Hf Hf Hf Hf Hf Hf O Hf O O O O O Hf Hf Hf Hf O O O Hf O O O Hf O O O Hf O O O O O Hf Hf O O O O Hf O Hf O O O O O Nd Nd Nd O O Sr Nd O Sr O Nd O O Nd O O", "tags": "0010100110000100011111110000010100001110001101101101011001100100011011102112212211121121212121122212121112211112112122112222112222121221121212211111111111111111111", "positions_angstrom": [[4.132, 8.754, 5.704], [2.688, 8.373, 5.002], [0.299, 8.62, 12.442], [7.721, 10.191, 6.065], [9.384, 8.105, 11.762], [3.812, 10.216, 6.312], [1.936, 1.716, 5.822], [4.264, 2.541, 10.047], [3.967, 10.62, 14.066], [5.612, 3.394, 6.416], [0.353, 2.418, 7.912], [10.269, 0.332, 6.418], [8.254, 7.881, 8.239], [9.906, 3.475, 9.845], [8.756, 3.938, 7.674], [3.432, 5.638, 8.122], [9.342, 2.672, 8.505], [1.891, 1.898, 10.666], [1.3, 4.323, 11.457], [6.82, 2.205, 10.143], [3.034, 9.057, 10.848], [5.896, 4.649, 10.321], [8.338, 1.163, 12.007], [1.287, 5.892, 9.388], [0.407, 1.832, 6.374], [3.043, 1.366, 8.092], [9.001, 9.326, 8.222], [4.945, 4.82, 5.992], [0.233, 7.231, 5.323], [1.506, 8.917, 11.353], [9.237, 6.753, 5.762], [3.258, 7.791, 9.828], [8.638, 3.799, 6.047], [2.546, 6.866, 8.747], [3.883, 5.871, 6.567], [1.753, 7.31, 5.849], [0.339, 4.835, 10.232], [6.931, 1.911, 11.754], [3.363, 10.406, 10.049], [9.83, 2.774, 5.546], [2.514, 5.866, 5.672], [5.71, 3.415, 8.02], [0.168, 2.227, 12.652], [1.554, 2.783, 11.999], [7.04, 8.724, 5.846], [4.116, 4.266, 15.075], [9.094, 1.354, 14.511], [8.46, 1.379, 8.028], [5.658, 3.216, 9.596], [10.365, 10.105, 12.964], [4.424, 7.41, 6.592], [8.617, 6.859, 11.105], [5.634, 8.903, 5.042], [6.286, 4.904, 11.884], [9.609, 1.035, 13.04], [9.16, 6.843, 7.385], [8.917, 5.226, 5.334], [3.118, 1.452, 9.701], [7.94, 7.349, 9.714], [3.354, 1.25, 6.523], [6.888, 8.104, 7.367], [9.689, 5.721, 10.88], [7.098, 3.296, 5.75], [4.581, 2.198, 6.012], [8.854, 0.055, 7.178], [2.596, 3.006, 13.19], [5.69, 0.957, 12.223], [1.863, 7.658, 7.469], [7.454, 6.125, 12.029], [4.18, 9.054, 11.987], [5.018, 10.117, 12.941], [8.114, 7.74, 5.099], [9.186, 1.84, 23.698], [6.692, 1.975, 18.188], [5.878, 6.69, 18.667], [6.377, 1.837, 23.748], [9.187, 5.342, 23.696], [8.051, 8.818, 20.12], [1.447, 3.588, 21.937], [3.942, 8.838, 23.699], [8.393, 7.274, 18.031], [7.772, 10.559, 18.092], [1.499, 8.851, 18.323], [10.481, 10.586, 23.325], [8.127, 5.318, 19.955], [4.046, 3.535, 19.56], [3.937, 1.844, 23.694], [5.121, 5.535, 12.748], [7.814, 1.839, 22.226], [2.753, 1.847, 19.993], [3.978, 7.088, 21.74], [1.79, 1.842, 16.232], [9.193, 8.84, 23.699], [4.111, 7.069, 14.962], [2.793, 8.854, 20.11], [3.934, 5.342, 23.7], [6.376, 5.338, 23.75], [3.972, 3.595, 21.74], [7.56, 5.34, 17.791], [5.231, 7.089, 23.325], [6.857, 8.589, 18.334], [2.566, 5.34, 22.224], [9.433, 3.415, 19.617], [9.599, 7.002, 19.665], [4.217, 7.27, 19.648], [6.697, 3.589, 21.936], [10.484, 7.089, 23.321], [5.242, 1.684, 19.534], [0.85, 7.536, 13.492], [8.001, 1.828, 20.076], [0.05, 1.745, 19.887], [9.223, 3.588, 21.742], [0.967, 5.06, 17.725], [1.476, 1.669, 18.2], [7.814, 5.339, 22.225], [4.038, 10.604, 19.693], [9.226, 10.587, 21.741], [1.128, 5.339, 23.747], [5.621, 3.975, 18.375], [9.33, 10.551, 19.596], [1.127, 1.838, 23.752], [6.383, 8.84, 23.751], [6.7, 10.588, 21.933], [5.226, 3.589, 23.323], [5.771, 1.526, 16.52], [8.401, 8.063, 14.99], [6.702, 7.09, 21.939], [5.234, 10.587, 23.324], [1.45, 10.589, 21.937], [3.977, 10.586, 21.742], [0.05, 8.825, 19.842], [9.227, 7.09, 21.739], [5.332, 9.096, 19.568], [2.569, 8.84, 22.225], [2.563, 1.839, 22.226], [3.384, 5.418, 20.02], [0.152, 5.136, 19.685], [1.453, 7.091, 21.931], [3.258, 7.497, 17.918], [10.477, 3.588, 23.325], [0.179, 3.199, 17.871], [7.819, 8.839, 22.226], [1.134, 8.837, 23.748], [5.914, 8.777, 16.614], [1.451, 8.818, 16.316], [0.569, 7.049, 18.122], [6.174, 9.283, 13.64], [10.349, 7.309, 15.659], [3.681, 9.061, 15.871], [4.344, 5.555, 16.822], [9.538, 5.272, 16.836], [6.567, 5.634, 16.148], [7.508, 10.314, 15.442], [3.77, 2.138, 15.233], [1.56, 5.373, 15.801], [-0.116, 3.125, 15.392], [2.766, 3.791, 18.038], [2.935, 5.502, 13.68], [6.835, 3.426, 12.424], [8.133, 3.351, 17.953], [6.478, 7.101, 14.337], [2.976, 10.492, 18.004], [0.254, 10.551, 18.059]]}, "notes_on_the_results": {"known_limit": "Where our DFT code holds a lanthanide's 4f shell in the core, it uses pslibrary's PAW files with an added f projector. That projector was set by agreement with VASP, so a repeat in VASP isn't wholly independent. "}, "run_times": ["melt and quench of 2 cells with the learned potential PET-MAD, 64 runs (163 atoms): 2,033 to 6,012 s each on 4 vCPUs (AMD EPYC, Intel Xeon).", "r²SCAN relaxation in our DFT code, 127 runs (163 atoms): 137 to 803 s each on 16 vCPUs (AMD EPYC, Intel Xeon).", "HSE06 single point in our DFT code, 4 runs (163 atoms): 498 to 912 s each on 16 vCPUs (AMD EPYC, Intel Xeon)."]}